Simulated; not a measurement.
{"formula": "MgCd3S4", "space_group": "P-43m", "property": "second-order optical susceptibility", "method": {"name": "r²SCAN perturbation theory to third order, for the electrons at low frequency with the ions held, on the structure from r²SCAN+rVV10", "program": "The DFT code, with our own scripts for the figures over directions", "known_error": "In our tests on 17 crystals with gaps over 1.5 eV in r²SCAN, a main entry was typically 15% from the one measured with infrared light and at worst 3 times it, in NaNO₂, and small entries were far rougher."}, "notes": ["The response has local fields but no excitons, and keeps r²SCAN's own gap, which is about 2.2 eV on its k-mesh, though a mesh can miss the band edges.", "d is half of χ⁽²⁾, in Voigt's notation with x, y and z along a, b and c. Symmetry, and Kleinman's at low frequency, gives the entries that aren't listed, and all change sign in the inverted crystal.", "A powder's d is Kurtz and Perry's root mean square over orientations, which ignores phase matching. The largest d is a size, without its sign.", "A direction in square brackets is a lattice vector's.", "The remaining notes are on the crystal's structure and ground state.", "The gap in r²SCAN+rVV10 is typically 20 to 30% too narrow, by our tests."], "structure": {"cell": {"a": 5.798}, "sites": [["Mg", "1a", 0, 0, 0], ["Cd", "3c", 0, 0.5, 0.5], ["S", "4e", 0.2435, 0.2435, 0.2435]], "relaxed_in": "r²SCAN+rVV10", "starting_structure": "a calculated one from the Alexandria database"}, "values": {"powder_d_pm_per_V": 7.92, "largest_d_with_pump_and_harmonic_polarised_alike_pm_per_V": 10.8, "light_polarised_for_that_d": "along [111]", "d_pm_per_V": {"d14": 9.38}, "refractive_index": 2.224, "miller_ratio_pm_per_V": 0.129}, "ground_state": {"method": "r²SCAN+rVV10", "program": "dft", "energy_above_hull_meV_per_atom": 17, "magnetic_order": "none"}, "notes_on_the_results": {"notes": ["Miller's ratio is the powder's d over the cube of the mean linear susceptibility. The run bounds its own numerical error at 0.03 pm/V in an entry of d."]}, "run_times": {"this_property": ["r²SCAN DFPT Raman tensors and χ⁽²⁾ with their ground state (8 atoms, 4×4×4 k-mesh, 6×6×6 k-mesh for the density and further k-points of its own for the field's response): 51 s on 16 vCPUs (AMD EPYC)."]}}